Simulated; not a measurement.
{"formula": "CaPd4Ag", "space_group": "F-43m", "property": "relaxed structure and formation energy", "method": {"name": "r²SCAN", "program": "dft", "known_error": "On alloys and other crystals with few anions or none in our tests, it missed measured formation enthalpies by 0.05 eV per atom and volumes by 1.5% on average. Its competing phases and elements may have used any of our builds. Put on one zero, their energies agreed within 0.13 meV per atom in nine of ten, but about one magnetic run in fifty ended in another state."}, "notes": ["A learned potential took the relaxation's first steps, and DFT finished it. No distortion of lower symmetry was looked for, except any that an order of spins or orbitals brings, so the crystal may be unstable against one.", "The hull is built from a list of measured and predicted phases of these elements, in the same method. Most of those were relaxed by a learned potential and then loosely by DFT, which in a few left the potential's cell as it was.", "In our tests the cohesive energies of 22 transition metals missed by 0.4 eV per atom on average, and a compound carries its elements' errors in proportion.", "The states at the Fermi level are averaged over about 0.1 eV.", "The formation energy is relative to fcc Ca, fcc Pd (ferromagnetic in r²SCAN, unlike the real metal; the moments lower that metal by about 10 meV per Pd atom) and fcc Ag.", "Our list of phases has no other structure of this formula, so none was compared."], "structure": {"cell": {"a": 7.505}, "sites": [["Ca", "4a", 0, 0, 0], ["Pd", "16e", 0.6246, 0.6246, 0.6246], ["Ag", "4c", 0.25, 0.25, 0.25]], "relaxed_in": "r²SCAN", "before_relaxation": {"source": "a calculated one from the Alexandria database", "space_group": "F-43m", "cell": {"a": 7.586}, "sites": [["Ca", "4a", 0, 0, 0], ["Pd", "16e", 0.6248, 0.6248, 0.6248], ["Ag", "4c", 0.25, 0.25, 0.25]]}}, "values": {"formation_energy_eV_per_atom": -0.39, "energy_above_hull_meV_per_atom": 16, "cohesive_energy_eV_per_atom": 3.95, "band_gap_eV": 0.0, "states_at_fermi_level_per_eV_per_atom": 0.59, "unenhanced_sommerfeld_coefficient_mJ_per_K2_per_mol_of_atoms": 1.4, "density_g_per_cm3": 9.01, "volume_Å3_per_atom": 17.61, "magnetic_order": "none", "dimensions_of_bonding": 3, "is_polar": false, "nearest_neighbours_Å": {"Pd–Pd": 2.65, "Ca–Pd": 3.11, "Pd–Ag": 3.11}, "neighbours": {"Ca": "12 Pd at 3.11 Å and 4 Ag at 3.25 Å", "Pd": "6 Pd (3 at 2.65 and 3 at 2.66 Å), 3 Ag at 3.11 Å and 3 Ca at 3.11 Å [icosahedron]", "Ag": "12 Pd at 3.11 Å and 4 Ca at 3.25 Å"}, "lowest_mixture_of_other_formulas": [{"formula": "CaPd3", "space_group": "R-3m", "share_of_atoms": 0.667, "formation_energy_eV_per_atom": -0.571, "structure_is_by_analogy": true}, {"formula": "PdAg", "space_group": "R-3m", "share_of_atoms": 0.333, "formation_energy_eV_per_atom": -0.076, "structure_is_from": "the Materials Project"}], "energy_above_that_mixture_meV_per_atom": 16}, "notes_on_the_results": {"notes": ["No lower state came from starting with parallel spins."]}, "run_times": {"relaxation_and_ground_state": ["The learned potential PET-MAD, first guess at the structure, which DFT may not use (6 atoms): 12 s on 4 vCPUs (Intel Xeon).", "r²SCAN single point, 5 runs (6 atoms): from 4 s (7×7×7 k-mesh, light settings) to 10 s (1,024 k-points) on 4 vCPUs (AMD EPYC), summing to 38 s.", "r²SCAN relaxation (6 atoms, 7×7×7 k-mesh, 3 steps): 9 s on 4 vCPUs (AMD EPYC).", "r²SCAN single point with band energies (6 atoms, 432 k-points, bands at 83 k-points): 13 s on 4 vCPUs (AMD EPYC).", "Together these used 4.8 vCPU-minutes."]}}